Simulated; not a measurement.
{"formula": "ZrSnSeS3", "space_group": "Pmn2_1", "property": "phonon spectrum", "method": {"name": "harmonic phonons by finite displacements in r²SCAN+rVV10", "program": "The DFT code for the forces and phonopy 4.13 for the interpolation, with our own scripts for the force constants and sums", "known_error": "In our tests of r²SCAN on insulators without moments, the highest optical frequency at Γ, without any longitudinal shift, was typically 1.3% from the measured one (91 crystals) and the entropy at 298 K 1.2% (62), with nine in ten within about 6 and 4%, but one soft polar mode was 30% too low."}, "notes": ["The force constants are from frozen waves at 8 distinct wavevectors, on a superlattice that is at least 7 Å across.", "The LO–TO splitting is from Born charges and ε∞ found by perturbation theory with r²SCAN.", "The optical frequencies at Γ are without the shift of the longitudinal modes.", "The sums over the modes are given whether or not the crystal survives to each temperature, and leave out anharmonicity and thermal expansion.", "An instability between the calculated wavevectors could be missed, as could a weak one to a uniform strain.", "The Debye temperature is that of a Debye spectrum with the same mean frequency, and can lie far from the usual one, which rests on the sound waves.", "The dispersion's lines are in the reciprocal axes of the conventional cell, and run from Γ up to the wave that doubles the primitive cell. A point with * is interpolated, which is least sure for the lowest branches, and can make a real mode imaginary. At ζ = 0 the longitudinal modes have their shift for that direction. On a superlattice under 10 Å across, a low mode with * can be off by half or more, as one was in our test of HfVGe.", "Wavevectors q are in the reciprocal axes of the conventional cell.", "The values leave out spin–orbit coupling."], "caution": "Some of these results are doubtful; see the notes after them.", "values": {"has_imaginary_modes": false, "highest_frequency_cm-1": 342, "optical_frequencies_at_gamma_cm-1": [22, 25, 46, 46, 49, 59, 61, 119, 123, 134, 138, 146, 156, 168, 171, 172, 172, 210, 210, 210, 210, 236, 236, 240, 242, 256, 260, 304, 307, 312, 315, 328, 340], "highest_longitudinal_frequency_at_gamma_cm-1": 341, "frequencies_at_zone_boundary_cm-1": {"q = (0, 0, 1/2)": [15, 15, 18, 18, 32, 32, 47, 47, 60, 60, 121, 121, 136, 136, 151, 151, 170, 170, 172, 172, 210, 210, 210, 210, 236, 236, 241, 241, 258, 258, 306, 306, 315, 315, 338, 338], "q = (0, 1/2, 0)": [35, 35, 43, 51, 53, 53, 62, 66, 93, 95, 110, 116, 123, 138, 170, 172, 176, 176, 202, 205, 206, 207, 220, 221, 238, 241, 244, 246, 282, 284, 296, 296, 312, 312, 325, 342], "q = (0, 1/2, 1/2)": [35, 35, 48, 48, 52, 52, 63, 63, 95, 95, 113, 113, 130, 130, 171, 171, 176, 176, 204, 204, 206, 206, 220, 220, 240, 240, 245, 245, 283, 283, 296, 296, 313, 313, 333, 333], "q = (1/2, 1/2, 0)": [44, 44, 54, 54, 74, 74, 77, 77, 124, 124, 133, 133, 142, 142, 166, 166, 191, 191, 200, 200, 223, 223, 240, 240, 260, 260, 265, 265, 270, 270, 290, 290, 317, 317, 322, 322], "q = (1/2, 1/2, 1/2)": [45, 45, 54, 54, 74, 74, 77, 77, 124, 124, 133, 133, 142, 142, 165, 165, 191, 191, 200, 200, 223, 223, 240, 240, 260, 260, 265, 265, 269, 269, 290, 290, 316, 316, 322, 322], "q = (1/2, 0, 0)": [45, 45, 60, 60, 81, 81, 97, 97, 124, 124, 141, 141, 143, 143, 188, 188, 196, 196, 197, 197, 223, 223, 238, 238, 252, 252, 256, 256, 282, 282, 294, 294, 303, 303, 318, 318], "q = (1/2, 0, 1/2)": [45, 45, 60, 60, 81, 81, 97, 97, 124, 124, 141, 141, 143, 143, 188, 188, 196, 196, 197, 197, 223, 223, 238, 238, 253, 253, 256, 256, 282, 282, 294, 294, 303, 303, 318, 318]}, "dispersion_cm-1": {"(ζ, 0, 0)": {"ζ = 0": [0, 0, 0, 22, 25, 45, 46, 49, 61, 68, 119, 123, 134, 138, 146, 156, 171, 172, 172, 210, 210, 210, 210, 236, 236, 240, 241, 256, 260, 304, 304, 307, 312, 315, 328, 340], "ζ = 1/4*": [33, 37, 44, 54, 60, 62, 100, 101, 111, 114, 131, 134, 137, 138, 174, 174, 183, 183, 201, 203, 223, 224, 240, 241, 245, 246, 255, 256, 281, 291, 295, 299, 300, 304, 311, 318], "ζ = 1/2": [45, 45, 60, 60, 81, 81, 97, 97, 124, 124, 141, 141, 143, 143, 188, 188, 196, 196, 197, 197, 223, 223, 238, 238, 252, 252, 256, 256, 282, 282, 294, 294, 303, 303, 318, 318]}, "(0, ζ, 0)": {"ζ = 0": [0, 0, 0, 22, 25, 45, 46, 51, 59, 61, 119, 123, 138, 146, 156, 166, 168, 171, 172, 197, 210, 210, 210, 226, 236, 240, 242, 244, 260, 290, 304, 311, 312, 326, 328, 341], "ζ = 1/4*": [17, 34, 41, 41, 48, 52, 60, 61, 62, 63, 116, 124, 135, 147, 164, 168, 173, 175, 191, 201, 207, 208, 215, 224, 236, 242, 244, 244, 268, 291, 301, 303, 310, 319, 329, 339], "ζ = 1/2": [35, 35, 43, 51, 53, 53, 62, 66, 93, 95, 110, 116, 123, 138, 170, 172, 176, 176, 202, 205, 206, 207, 220, 221, 238, 241, 244, 246, 282, 284, 296, 296, 312, 312, 325, 342]}, "(0, 0, ζ)": {"ζ = 0": [0, 0, 0, 22, 25, 46, 46, 49, 59, 61, 119, 123, 134, 138, 146, 156, 168, 171, 172, 172, 210, 210, 210, 211, 236, 236, 240, 242, 256, 261, 304, 307, 315, 315, 337, 340], "ζ = 1/4*": [8, 10, 17, 20, 23, 43, 46, 48, 59, 61, 120, 122, 135, 138, 148, 154, 169, 171, 172, 172, 210, 210, 210, 211, 236, 236, 240, 242, 257, 260, 305, 306, 315, 315, 337, 340], "ζ = 1/2": [15, 15, 18, 18, 32, 32, 47, 47, 60, 60, 121, 121, 136, 136, 151, 151, 170, 170, 172, 172, 210, 210, 210, 210, 236, 236, 241, 241, 258, 258, 306, 306, 315, 315, 338, 338]}}, "density_of_states": {"bin_width_cm-1": 20, "percent_of_modes": [0, 5, 9, 5, 4, 4, 7, 6, 6, 5, 6, 9, 10, 4, 8, 8, 4, 0]}, "mean_frequency_cm-1": 184, "mean_frequency_by_element_cm-1": {"Zr": 134, "Sn": 124, "Se": 147, "S": 234}, "debye_temperature_of_the_mean_frequency_K": 354, "widest_gap_cm-1": 0, "zero_point_energy_meV_per_atom": 34.3, "vibrational_free_energy_meV_per_atom": {"50 K": 33, "100 K": 29, "200 K": 10, "298 K": -19, "600 K": -152, "1000 K": -387}, "vibrational_entropy_J_per_K_mol_atoms": {"50 K": 4.6, "100 K": 11.8, "200 K": 24.4, "298 K": 33.2, "600 K": 49.9, "1000 K": 62.5}, "isochoric_heat_capacity_J_per_K_mol_atoms": {"50 K": 6.9, "100 K": 14.4, "200 K": 21.1, "298 K": 23.1, "600 K": 24.4, "1000 K": 24.8}, "isochoric_specific_heat_at_298_K_J_per_g_K": 0.359, "mean_on_site_force_constant_N_per_m": {"Zr": 142, "Sn": 155, "Se": 116, "S": 113}, "rms_displacement_along_one_axis_at_298_K_Å": {"Zr": 0.133, "Sn": 0.13, "Se": 0.112, "S": 0.112}, "rms_displacement_along_one_axis_at_0_K_Å": {"Zr": 0.047, "Sn": 0.044, "Se": 0.044, "S": 0.053}, "rms_displacement_by_axis_at_298_K_Å": {"Zr": {"a": 0.103, "b": 0.106, "c": 0.177}, "Sn": {"a": 0.087, "b": 0.113, "c": 0.174}, "Se": {"a": 0.106, "b": 0.11, "c": 0.121}, "S": {"a": 0.102, "b": 0.111, "c": 0.122}}}, "structure": {"cell": {"a": 3.7, "b": 6.507, "c": 12.041}, "sites": [["Zr", "2a", 0, 0.0716, 0], ["Sn", "2a", 0, 0.4187, 0.4822], ["Se", "2a", 0, 0.4083, 0.8558], ["S", "2a", 0, 0.0767, 0.3732], ["S", "2a", 0, 0.7301, 0.1083], ["S", "2a", 0, 0.7543, 0.6104]], "relaxed_in": "r²SCAN+rVV10", "starting_structure": "a calculated one from the Open Quantum Materials Database"}, "ground_state": {"method": "r²SCAN+rVV10", "program": "dft", "energy_above_hull_meV_per_atom": 79, "magnetic_order": "none"}, "notes_on_the_results": {"notes": ["The zone's boundary is listed only where a wave doubles the cell. The softest mode there has 32% of its kinetic energy on Sn, 24% on S, 24% on Zr and 20% on Se, and moves the atoms mostly along b.", "The spectrum has no gap wider than 6 cm⁻¹.", "The displacements are rough, since they rest on long waves that slide layers, chains or molecules past one another.", "The remaining notes are on the crystal's structure and ground state.", "In r²SCAN+rVV10, a gap as narrow as this crystal's is often half the real one, or less."]}, "run_times": {"this_property": ["r²SCAN+rVV10 single point, 97 runs: from 10 s (12 atoms, 192 k-points) to 90 s (24 atoms, 96 k-points) on 16 vCPUs, summing to 47 min.", "r²SCAN DFPT permittivity and Born charges with their ground state (12 atoms, 80 k-points, 416-point k-mesh for the density and further k-points of its own for the field's response): 82 s on 16 vCPUs (AMD EPYC).", "phonopy, phonon spectrum and thermal properties from given force constants (12 atoms): 2 s on 4 vCPUs (AMD EPYC).", "phonopy, phonon density of states from given force constants (12 atoms): 1 s on 4 vCPUs (AMD EPYC).", "phonopy, phonon dispersion from given force constants (12 atoms): 1 s on 4 vCPUs (AMD EPYC).", "Together these used 13 vCPU-hours."]}}